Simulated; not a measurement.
{"formula": "Sc6Sn2B", "space_group": "Fm-3m", "property": "plasma frequency and Fermi velocity", "method": {"name": "r²SCAN", "program": "The DFT code and BoltzTraP2 26.3.1", "known_error": "In our tests on 28 metals, its plasma frequencies missed the measured ones by 13% in the median and were mostly too high, most of all in the magnets Fe and FeSn, at 1.7 and 2.6 times the measured."}, "notes": ["BoltzTraP2 interpolated the bands from 47 irreducible k-points. The sums over the Fermi surface are at 300 K, without spin–orbit coupling. The plasma frequency is Drude's, unscreened. All electrons are taken to have one mean free path λ, which isn't calculated. Correlations that make electrons heavier are left out.", "These are the figures of the magnetic order that is given, and can change much with that order."], "caution": "The crystal's structure or ground state is in some doubt; see the notes after the results.", "values": {"plasma_frequency_eV": 2.64, "rms_fermi_velocity_1e5_m_per_s": 3.09, "resistivity_times_mean_free_path_1e-16_ohm_m2": 22.8, "spin_polarisation_of_current_percent": 39}, "structure": {"cell": {"a": 9.167}, "sites": [["Sc", "24e", 0.2493, 0, 0], ["Sn", "8c", 0.25, 0.25, 0.25], ["B", "4a", 0, 0, 0]], "relaxed_in": "r²SCAN", "starting_structure": "a calculated one from the Alexandria database"}, "ground_state": {"method": "r²SCAN", "program": "dft", "energy_above_hull_meV_per_atom": 15, "magnetic_order": "ferromagnetic"}, "notes_on_the_results": {"notes": ["The mean plasma frequency is 2.20 eV for the majority spin and 1.46 eV for the minority spin, which add in squares. In these sums the two spins have 0.41 and 0.19 states per eV and atom, with root-mean-square velocities of 3.11 and 3.05 × 10⁵ m/s. With one relaxation time, the current's spin polarisation is 39%, in favour of the majority spin.", "The remaining notes are on the crystal's structure and ground state.", "DFT often gives a metal weak moments that the real one lacks, so this one's may not be real."]}, "run_times": {"this_property": ["r²SCAN single point with band energies (9 atoms, 8×8×8 k-mesh, bands at 20 k-points, spin-polarised): 22 s on 4 vCPUs (AMD EPYC).", "r²SCAN single point with band energies, 2 runs (9 atoms, 8×8×8 k-mesh, spin-polarised): 10 s (bands at 47 k-points) and 24 s (bands at 320 k-points) on 16 vCPUs (AMD EPYC).", "BoltzTraP2, band interpolation and Boltzmann transport, 2 runs (9 atoms, 11 bands): 4 s (20 irreducible k-points) and 4 s (47 irreducible k-points) on 4 vCPUs (AMD EPYC).", "Together these used 11 vCPU-minutes."]}}